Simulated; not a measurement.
{"material": "amorphous Mg₀.₈Sc₀.₂O₁.₁ on Si", "family": "amorphous insulators on silicon, germanium and other cubic channels", "design": {"channel": "Si", "host": "Mg", "guest": "Sc", "share": 0.2, "nitrogen": 0}, "what": "one cell of amorphous Mg₀.₈Sc₀.₂O₁.₁", "formula": "Mg48Sc12O66", "method": "Quenched from the melt with the learned potential PET-MAD, which also gave the vibrations, and relaxed with its cell in r²SCAN (our DFT code). The gap with vibrations is from one snapshot, so its difference from the gap at rest is noisy. A gap is at Γ. It passes over one filled level for every 20 anions, and up to as many empty ones that are spread over fewer than ten atoms. The optical permittivity is from r²SCAN in VASP.", "check_against_measurements": {"summary": "This method failed its check, against internal photoemission from one group on 12 channels and photoemission from seven groups on silicon. Between channels, a change in the insulator's conduction edge over the channel's valence edge was 0.68 eV off (root mean square), where 0.5 was allowed and predicting no change gives 0.70. A change of insulator was 0.69 eV off for electrons, against 0.64, and 0.87 for holes, against 0.92. Without silica, both were about twice as far off as predicting no change. Against internal photoemission, the conduction edges of insulators other than silica lay 0.5 eV too low on silicon, on average, and 0.5 eV too high on germanium. Barriers for holes were 0.7 eV too high on average, and Al₂O₃'s and HfO₂'s on silicon 0.9 to 2.3 eV too high. Nine of the alloy channels weren't compared, SiGe among them. The channel's gap, which the barrier for electrons subtracts, is unchecked, as are the density, the permittivity and the bonds.", "properties": {}}, "caveats": ["By our own rule, a cell is partly crystallised if its cations' strongest Bragg peak is over half a perfect crystal's. Glassy ones have 0.15 to 0.4 of it, and some lie between.", "The hybrid's gaps of these glasses can miss those of real films by about 2 eV either way. Silica's is 9.9 eV against a measured 8.9 (Afanas'ev and Stesmans, 2000)."], "quench_ps": 13.8, "partly_crystallised": false, "density_g_cm3": 3.047, "optical_permittivity_zz": 3.155, "gap_ev": {"r2scan": 3.604, "hse06": 4.582, "dielectric_dependent_pbe0": 5.942, "dielectric_dependent_pbe0_with_vibrations": 5.492}, "cations": {"Mg": {"anions_around": 4.583, "median_bond_angstrom": 2.015}, "Sc": {"anions_around": 5.417, "median_bond_angstrom": 2.091}}, "largest_force_left_ev_angstrom": 0.055, "structure_from_learned_potential": {"lattice_angstrom": [[11.486, 0.0, 0.0], [0.0, 11.486, 0.0], [0.0, 0.0, 11.486]], "sites_fractional": [["Sc", 0.8476, 0.4932, 0.4841], ["O", 0.5252, 0.9315, 0.3556], ["O", 0.8553, 0.5601, 0.7841], ["O", 0.7685, 0.3605, 0.3925], ["O", 0.2064, 0.2723, 0.1082], ["O", 0.1633, 0.1794, 0.3496], ["O", 0.1786, 0.1158, 0.9116], ["Mg", 0.2392, 0.7119, 0.127], ["O", 0.78, 0.7975, 0.7883], ["Sc", 0.2057, 0.1546, 0.5242], ["O", 0.2666, 0.4421, 0.349], ["O", 0.0827, 0.6755, 0.2031], ["O", 0.687, 0.2807, 0.1572], ["O", 0.1928, 0.6382, 0.4476], ["Mg", 0.5275, 0.3833, 0.8814], ["O", 0.2862, 0.0024, 0.1326], ["Mg", 0.0182, 0.5134, 0.8128], ["Mg", 0.6095, 0.1032, 0.733], ["Mg", 0.1924, 0.0284, 0.2689], ["Mg", 0.722, 0.4516, 0.2533], ["O", 0.7486, 0.1447, 0.6437], ["Mg", 0.8248, 0.0877, 0.0335], ["Mg", 0.0098, 0.3324, 0.6485], ["Mg", 0.3579, 0.5766, 0.4137], ["Mg", 0.0166, 0.2745, 0.4022], ["Mg", 0.875, 0.6868, 0.8933], ["Mg", 0.3388, 0.1651, 0.8406], ["Sc", 0.3916, 0.0009, 0.6193], ["O", 0.5418, 0.6463, 0.0166], ["Mg", 0.6978, 0.0156, 0.5116], ["Mg", 0.6982, 0.2789, 0.5314], ["Mg", 0.0802, 0.6398, 0.5841], ["Sc", 0.4015, 0.876, 0.2387], ["O", 0.4169, 0.2064, 0.243], ["Mg", 0.1314, 0.9755, 0.0298], ["Mg", 0.6457, 0.9311, 0.2169], ["Mg", 0.1849, 0.7229, 0.862], ["O", 0.6432, 0.1516, 0.4159], ["O", 0.7256, 0.8182, 0.5079], ["O", 0.9171, 0.2379, 0.0205], ["Mg", 0.5896, 0.9903, 0.971], ["O", 0.0305, 0.4556, 0.175], ["Mg", 0.4332, 0.5538, 0.1051], ["O", 0.8231, 0.5788, 0.3225], ["Mg", 0.6187, 0.8459, 0.7473], ["O", 0.2666, 0.5494, 0.0683], ["Mg", 0.7563, 0.209, 0.2955], ["O", 0.7133, 0.5593, 0.5805], ["O", 0.528, 0.7186, 0.6738], ["O", 0.4507, 0.3848, 0.0375], ["Mg", 0.6645, 0.7485, 0.065], ["Mg", 0.3788, 0.9245, 0.988], ["O", 0.8446, 0.3687, 0.6227], ["Mg", 0.0886, 0.083, 0.7734], ["Mg", 0.9087, 0.8494, 0.4921], ["O", 0.5076, 0.9185, 0.1113], ["O", 0.8641, 0.0155, 0.4697], ["O", 0.7266, 0.0712, 0.8725], ["Sc", 0.8835, 0.8746, 0.116], ["Mg", 0.2089, 0.4432, 0.5239], ["O", 0.3614, 0.3428, 0.8236], ["Sc", 0.5429, 0.8031, 0.5117], ["Mg", 0.0688, 0.8187, 0.2983], ["Mg", 0.2672, 0.2905, 0.2718], ["O", 0.3248, 0.6282, 0.8193], ["O", 0.2632, 0.2983, 0.5883], ["O", 0.9233, 0.6777, 0.5399], ["Sc", 0.7237, 0.4544, 0.7294], ["Mg", 0.7946, 0.6906, 0.6502], ["Mg", 0.9109, 0.0995, 0.6068], ["Sc", 0.5257, 0.3263, 0.1774], ["O", 0.8434, 0.7176, 0.0563], ["O", 0.5099, 0.8617, 0.8749], ["O", 0.4471, 0.1434, 0.7106], ["Sc", 0.1192, 0.532, 0.3127], ["Mg", 0.8088, 0.2145, 0.797], ["O", 0.6626, 0.7596, 0.2366], ["O", 0.5772, 0.3637, 0.6186], ["Mg", 0.7776, 0.3444, 0.0225], ["O", 0.0781, 0.8756, 0.4737], ["Mg", 0.5387, 0.5448, 0.6011], ["O", 0.034, 0.1974, 0.5487], ["O", 0.2377, 0.8637, 0.3027], ["Mg", 0.2705, 0.4738, 0.753], ["Sc", 0.4916, 0.6676, 0.8558], ["O", 0.7952, 0.4868, 0.1015], ["O", 0.0432, 0.6429, 0.9197], ["Mg", 0.2326, 0.8062, 0.4571], ["O", 0.5487, 0.4867, 0.2377], ["Mg", 0.0643, 0.2519, 0.9253], ["O", 0.4391, 0.0941, 0.9587], ["O", 0.5744, 0.9619, 0.6274], ["Mg", 0.4881, 0.1059, 0.3706], ["O", 0.5689, 0.5236, 0.7929], ["O", 0.0466, 0.9676, 0.1947], ["Mg", 0.1078, 0.8974, 0.6398], ["Sc", 0.9029, 0.5927, 0.1681], ["O", 0.1236, 0.4115, 0.9092], ["O", 0.702, 0.3307, 0.867], ["O", 0.3649, 0.8343, 0.5537], ["O", 0.3539, 0.5279, 0.5932], ["O", 0.952, 0.9657, 0.9785], ["O", 0.3893, 0.6948, 0.223], ["O", 0.2302, 0.828, 0.9898], ["Mg", 0.7706, 0.7338, 0.3611], ["Mg", 0.3415, 0.151, 0.0886], ["O", 0.8968, 0.8355, 0.3041], ["Mg", 0.8553, 0.9441, 0.8348], ["Mg", 0.3381, 0.6964, 0.6577], ["O", 0.1082, 0.4837, 0.6702], ["Mg", 0.546, 0.6505, 0.2791], ["O", 0.1663, 0.7483, 0.6885], ["O", 0.9723, 0.9737, 0.7101], ["O", 0.035, 0.4397, 0.4425], ["Mg", 0.4228, 0.3037, 0.6508], ["O", 0.7271, 0.9133, 0.0467], ["O", 0.7868, 0.0419, 0.2097], ["Sc", 0.9257, 0.0331, 0.3106], ["O", 0.51, 0.6462, 0.4428], ["Mg", 0.2818, 0.3887, 0.9914], ["Mg", 0.1052, 0.5292, 0.0354], ["O", 0.2152, 0.0327, 0.6647], ["O", 0.3597, 0.0822, 0.4754], ["Mg", 0.0195, 0.2852, 0.1534], ["O", 0.9323, 0.2071, 0.2791], ["O", 0.9808, 0.2188, 0.7776]]}, "structure_after_r2scan": {"lattice_angstrom": [[11.151, -0.083, 0.047], [-0.083, 11.708, 0.086], [0.047, 0.086, 11.531]], "sites_fractional": [["Sc", 0.8401, 0.513, 0.487], ["O", 0.5504, 0.9382, 0.3771], ["O", 0.8488, 0.566, 0.7874], ["O", 0.7862, 0.3562, 0.3922], ["O", 0.1999, 0.2793, 0.1091], ["O", 0.1611, 0.1363, 0.3396], ["O", 0.184, 0.1263, 0.9018], ["Mg", 0.2509, 0.7117, 0.1328], ["O", 0.7807, 0.7988, 0.7966], ["Sc", 0.1949, 0.1522, 0.5137], ["O", 0.2648, 0.4294, 0.3491], ["O", 0.0832, 0.6725, 0.198], ["O", 0.6969, 0.2736, 0.1531], ["O", 0.198, 0.6382, 0.4399], ["Mg", 0.5248, 0.3788, 0.8789], ["O", 0.2683, 0.0149, 0.1074], ["Mg", 0.015, 0.5189, 0.8126], ["Mg", 0.613, 0.0997, 0.7256], ["Mg", 0.2205, 0.0009, 0.2602], ["Mg", 0.7311, 0.4306, 0.248], ["O", 0.7501, 0.1547, 0.638], ["Mg", 0.8318, 0.0923, 0.0381], ["Mg", 0.0136, 0.3332, 0.6437], ["Mg", 0.3645, 0.5756, 0.4001], ["Mg", 0.9556, 0.313, 0.4088], ["Mg", 0.8622, 0.6846, 0.9056], ["Mg", 0.3466, 0.1678, 0.8402], ["Sc", 0.3888, 0.004, 0.6128], ["O", 0.5393, 0.643, 0.024], ["Mg", 0.6924, 0.01, 0.4932], ["Mg", 0.6963, 0.2802, 0.527], ["Mg", 0.0818, 0.6333, 0.5775], ["Sc", 0.4522, 0.8234, 0.2708], ["O", 0.4109, 0.1967, 0.2364], ["Mg", 0.1271, 0.9708, 0.027], ["Mg", 0.6547, 0.9476, 0.2244], ["Mg", 0.181, 0.7233, 0.8637], ["O", 0.6439, 0.1565, 0.4085], ["O", 0.731, 0.8204, 0.5145], ["O", 0.9191, 0.2427, 0.0137], ["Mg", 0.5921, 0.0051, 0.97], ["O", 0.0206, 0.4622, 0.1806], ["Mg", 0.4361, 0.5407, 0.1148], ["O", 0.7728, 0.5809, 0.323], ["Mg", 0.6173, 0.8498, 0.7623], ["O", 0.2648, 0.549, 0.0739], ["Mg", 0.7657, 0.1953, 0.2891], ["O", 0.7074, 0.5702, 0.5875], ["O", 0.5236, 0.723, 0.6883], ["O", 0.4489, 0.3804, 0.0353], ["Mg", 0.6321, 0.7801, 0.0618], ["Mg", 0.3761, 0.9261, 0.0092], ["O", 0.8473, 0.3839, 0.6177], ["Mg", 0.0905, 0.0835, 0.7703], ["Mg", 0.9093, 0.8475, 0.4758], ["O", 0.4973, 0.9123, 0.1339], ["O", 0.8707, 0.0145, 0.459], ["O", 0.7287, 0.0698, 0.8648], ["Sc", 0.8834, 0.8859, 0.1322], ["Mg", 0.211, 0.4429, 0.52], ["O", 0.36, 0.3408, 0.8168], ["Sc", 0.5481, 0.8026, 0.53], ["Mg", 0.0717, 0.808, 0.294], ["Mg", 0.2564, 0.2746, 0.2747], ["O", 0.3182, 0.6248, 0.8201], ["O", 0.254, 0.2944, 0.5802], ["O", 0.9221, 0.677, 0.5365], ["Sc", 0.7233, 0.4556, 0.7284], ["Mg", 0.7978, 0.696, 0.6583], ["Mg", 0.9086, 0.0976, 0.5994], ["Sc", 0.5264, 0.311, 0.17], ["O", 0.8295, 0.733, 0.0646], ["O", 0.5241, 0.8567, 0.9032], ["O", 0.4471, 0.1423, 0.7055], ["Sc", 0.1246, 0.5296, 0.3048], ["Mg", 0.8101, 0.214, 0.7954], ["O", 0.6368, 0.7697, 0.2419], ["O", 0.5754, 0.368, 0.6134], ["Mg", 0.7828, 0.3515, 0.017], ["O", 0.085, 0.8768, 0.4612], ["Mg", 0.5328, 0.5435, 0.6085], ["O", 0.0195, 0.209, 0.5266], ["O", 0.2668, 0.8418, 0.2889], ["Mg", 0.2688, 0.4734, 0.7537], ["Sc", 0.4888, 0.6601, 0.8634], ["O", 0.8, 0.4921, 0.0997], ["O", 0.0353, 0.6451, 0.9214], ["Mg", 0.2394, 0.8015, 0.4504], ["O", 0.5517, 0.4593, 0.2425], ["Mg", 0.0679, 0.2558, 0.9167], ["O", 0.4485, 0.1017, 0.9619], ["O", 0.5765, 0.9594, 0.6348], ["Mg", 0.4867, 0.1036, 0.3638], ["O", 0.5626, 0.521, 0.7948], ["O", 0.0512, 0.9527, 0.2029], ["Mg", 0.1042, 0.8949, 0.6327], ["Sc", 0.8877, 0.6129, 0.1775], ["O", 0.118, 0.4185, 0.9121], ["O", 0.7038, 0.3313, 0.8641], ["O", 0.365, 0.8368, 0.5554], ["O", 0.3529, 0.5302, 0.592], ["O", 0.9534, 0.9718, 0.9825], ["O", 0.4013, 0.656, 0.2396], ["O", 0.2321, 0.8219, 0.9909], ["Mg", 0.7496, 0.7391, 0.3668], ["Mg", 0.3278, 0.159, 0.0776], ["O", 0.8943, 0.8012, 0.2992], ["Mg", 0.8585, 0.9442, 0.8387], ["Mg", 0.334, 0.6958, 0.6593], ["O", 0.1077, 0.4837, 0.6695], ["Mg", 0.5806, 0.6146, 0.2857], ["O", 0.1598, 0.7467, 0.6857], ["O", 0.9707, 0.9763, 0.7073], ["O", 0.0271, 0.462, 0.4416], ["Mg", 0.4179, 0.3003, 0.6453], ["O", 0.7208, 0.9376, 0.0617], ["O", 0.816, 0.0404, 0.2211], ["Sc", 0.9769, 0.0622, 0.3221], ["O", 0.5174, 0.6584, 0.4412], ["Mg", 0.2744, 0.3961, 0.997], ["Mg", 0.0964, 0.5397, 0.0404], ["O", 0.2084, 0.0331, 0.6523], ["O", 0.3594, 0.0862, 0.4719], ["Mg", 0.021, 0.2993, 0.1446], ["O", 0.9437, 0.2222, 0.2743], ["O", 0.9855, 0.219, 0.7688]]}, "run_times": ["r²SCAN and HSE06 on the channel's crystal in our DFT code (8 atoms): 26 s on 16 vCPUs (Intel Xeon).", "melt, quench and vibrations of the glass with PET-MAD, 6 runs (126 atoms): 2,825 to 3,053 s each on 4 vCPUs (AMD EPYC).", "r²SCAN relaxation of the glass in our DFT code, 6 runs (126 atoms): 140 to 353 s each on 16 vCPUs (AMD EPYC, Intel Xeon).", "levels of the glass in our DFT code, once with HSE06 and twice with dielectric-dependent PBE0, 6 runs (126 atoms): 405 to 973 s each on 16 vCPUs (AMD EPYC, Intel Xeon).", "melt and quench of the insulator on the channel with PET-MAD, 10 runs (251 atoms): 584 to 1,481 s each on 16 vCPUs (AMD EPYC, Intel Xeon).", "r²SCAN relaxation of the stack in our DFT code, 10 runs (251 atoms): 152 to 411 s each on 16 vCPUs (AMD EPYC, Intel Xeon)."]}